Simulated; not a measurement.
{"formula": "Rh3AuB", "space_group": "R-3m", "property": "optical response and colour of a metal", "method": {"name": "r²SCAN", "program": "dft", "known_error": "In our tests on 21 metals, its reflectance near 633 nm missed the measured one by 4 percentage points in the median, but by 19 to 28 in copper, TiN and AuAl₂, and in an earlier test by 38 in VN."}, "notes": ["The spectrum is that of independent particles, without local fields or spin–orbit coupling. The free electrons' damping isn't calculated, but taken as 0.1 eV. The transitions between bands are smeared by 0.1 eV, and their lifetimes, which would smooth peaks and dips, are left out.", "A reflectance is a flat surface's at normal incidence, and the colour is that of its mirror reflection in daylight. They and ε are means over polarisations. The film is free-standing and has that mean ε, and the sunlight is AM1.5G. The sphere is far smaller than the wavelength, and a value for a range is a mean over photon energy.", "r²SCAN puts the filled d bands of Au too high, so any transitions from them begin too low, in a true metal by some tenths of an eV.", "The lowest plasmon is taken as the first energy at which ε₁ rises through zero with an ε₂ under 2, or under 5 if that zero is sharp. The strongest peak of energy loss can lie far higher. Over 8 eV ε₁ often grazes zero, so the plasmon can be many eV wide, and another zero could have counted. Its energy hasn't been tested against measurement."], "structure": {"cell": {"a": 5.517, "c": 15.371}, "sites": [["Rh", "18h", 0.1656, 0.8344, 0.4237], ["Au", "6c", 0, 0, 0.0904], ["B", "6c", 0, 0, 0.3336]], "relaxed_in": "r²SCAN", "starting_structure": "a calculated one from the Alexandria database"}, "values": {"unscreened_plasma_energy_of_free_electrons_eV": 5.06, "least_unscreened_plasma_energy_over_polarisations_eV": 3.14, "polarisation_of_plasmon_and_onset": "across c", "lowest_plasmon_eV": 23.09, "interband_onset_eV": null, "reflectance_percent": {"450 nm": 58, "550 nm": 66, "633 nm": 68, "650 nm": 68}, "permittivity_at_633_nm": {"ε1": -11, "ε2": 18}, "interband_ε2": {"0.5 eV": 166, "0.75 eV": 67, "1 eV": 38, "1.25 eV": 28, "1.5 eV": 25, "2 eV": 17, "3 eV": 10, "5 eV": 7.7}, "plasmonic_quality_−ε1/ε2_at_633_nm": 0.64, "colour_CIELAB": {"L*": 85, "a*": -1, "b*": 7, "C*": 7}, "sunlight_absorbed_by_an_opaque_piece_percent": 29, "daylight_through_a_10_nm_film_percent": 25, "width_of_hyperbolic_range_eV": 0.0, "absorption_of_a_small_sphere_in_water_um2_per_um3": {"400 to 700 nm": 18, "700 to 1350 nm": 3.2}, "mean_interband_ε2_from_800_to_2500_nm": 54}, "ground_state": {"method": "r²SCAN", "program": "dft", "energy_above_hull_meV_per_atom": 71, "magnetic_order": "none"}, "notes_on_the_results": {"notes": ["The free electrons' plasma energy is 5.06 eV (5.8 across c and 3.1 along c). The plasmon is given for light polarised across c, where the crystal conducts best. That polarisation's ε₁ first rises through zero at 4.41 eV, but with an ε₂ of 7.6 that is too damped to count as a plasmon. The lowest zero that is sharp, or has little loss, is the plasmon at 23.09 eV.", "For light polarised across c, the ε₂ of the transitions between bands is already over 1 at 0.3 eV, the lowest energy that is looked at, so no onset is given. A clear window, in which it stays under 1 just above the plasmon, is looked for only where the plasmon lies under 5 eV.", "At 633 nm, by axis, ε is −17 + 16i across c and 0.32 + 21i along c. Depending on the polarisation, it reflects 75% across c and 54% along c, a contrast of 20 points by the unrounded values.", "The absorption of a small sphere of it in water has no strong, clear peak between 0.5 and 5 eV, but rises to 65 μm² per μm³ by 5 eV. The sphere's plasmon needs ε₁ near −3.5 and a small ε₂.", "From 5.50 eV to 6.95 eV, ε₁ is negative for one polarisation and positive for another, and that is the widest of several such stretches. But to count as hyperbolic it has to be larger in size than ε₂ in both, and no such range is 0.05 eV wide. Within that stretch it comes nearest at 6.68 eV, where ε is −1.3 + 5.6i across c and 1.1 + 6.6i along c."]}, "run_times": {"this_property": ["r²SCAN single point with independent-particle optics (10 atoms, 448 k-points, 147 bands, k·p interpolation between the k-points): 3.4 min on 4 vCPUs (Intel Xeon)."]}}